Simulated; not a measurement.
{"formula": "CaLaGe", "space_group": "P-62m", "property": "magnetic ground state among collinear orders", "method": {"name": "r²SCAN", "program": "dft", "known_error": "On metals with no moment on V to Ni or in an f shell in our tests, it told rightly whether a magnet has a net moment or is an antiferromagnet in 4 of 7, gave moments to 7 of 18 that have no magnetic order, and made weak magnets' moments several times too large. Its competing phases and elements may have used any of our builds. Put on one zero, their energies agreed within 0.13 meV per atom in nine of ten, but about one magnetic run in fifty ended in another state."}, "notes": ["The moments are spins alone, and a site's is that within a sphere whose radius is about 0.4 of its atom's shortest bond.", "A label such as Ge1 counts that element's sites, in the structure's order.", "The polarisation is averaged over about 0.1 eV.", "r²SCAN can give a metal moments that are too large, or that the real one lacks, and can choose the wrong order."], "caution": "Some of these results are doubtful; see the notes after them.", "structure": {"cell": {"a": 8.139, "c": 4.565}, "sites": [["Ca", "3f", 0.2592, 0, 0], ["La", "3g", 0.6027, 0, 0.5], ["Ge", "1b", 0, 0, 0.5], ["Ge", "2c", "1/3", "2/3", 0]], "relaxed_in": "r²SCAN", "starting_structure": "a calculated one from the Alexandria database"}, "values": {"magnetic_order": "ferromagnetic", "kind_of_order_is_decided_in_this_method": true, "net_moment_μB_per_formula_unit": 1.0, "magnetisation_T": 0.13, "site_moments_μB": {"Ca": 0.12, "La": 0.28, "Ge1": -0.11, "Ge2": -0.05}, "spin_polarisation_at_fermi_level_percent": 93, "list_of_orders": [{"order": "parallel spins", "energy_meV_per_magnetic_atom": 0}, {"order": "another order (0.3 μB on only 1/3 of the La)", "energy_meV_per_magnetic_atom": 53}, {"order": "spins opposed in none of the La–La pairs at 4.32 Å, half at 4.57 Å and half at 6.28 Å", "energy_meV_per_magnetic_atom": 55}, {"order": "spins opposed in 1/3 of the La–La pairs at 4.32 Å, none at 4.57 Å and 1/3 at 6.28 Å (0.2 μB on only 2/3 of the La)", "energy_meV_per_magnetic_atom": 74}]}, "ground_state": {"method": "r²SCAN", "program": "dft", "energy_above_hull_meV_per_atom": 31}, "notes_on_the_results": {"notes": ["By their coarse meshes of k-points, the list's energies can be several meV off.", "This is the lowest state found from nine collinear starts. The list's distances and energies, per La, are from rougher runs with fewer k-points, on the structure relaxed from parallel spins. With the full k-points, and relaxed only where that promised a gain, the best other state lies 53 meV per La higher. Most of the moment lies outside the spheres of the atoms that count as magnetic, so these energies aren't couplings between those atoms' spins. The list leaves out further states, from +104 up."]}}